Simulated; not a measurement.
{"formula": "Hf2WMn3", "space_group": "R-3m", "property": "electric field gradients and quadrupole couplings", "method": {"name": "r²SCAN", "program": "dft", "known_error": "In our tests on 74 crystals, none a known magnet or with a U, 83 quadrupole couplings lay typically 10% from the measured ones, but small ones can be far off, and in four salts with nearly degenerate d orbitals Fe's Mössbauer splittings were mostly 1.6 to 3 times too large."}, "notes": ["The gradients are for atoms at rest. Vzz is the tensor's principal value of largest size. A coupling is the size of eQVzz/h, for the isotope's tabulated quadrupole moment Q (Stone, IAEA, INDC(NDS)-0833, 2021).", "Spin–orbit coupling is left out, which can move the gradients at and beside Hf and W. In our tests it moved some heavy elements' by next to nothing, and Bi's in Bi₂Se₃ by over half.", "We haven't compared a gradient at W with measurement, so the known error doesn't cover it.", "The gradients are those of the magnetic state, whose order, uneven filling of the orbitals or slight distortion can give a site a gradient or an asymmetry that the structure's symmetry forbids. Where it makes a site's atoms differ, the largest is given. An NQR line leaves out the hyperfine field of that order, which would split it.", "The remaining notes are on the crystal's structure and ground state.", "r²SCAN can give a metal moments that are too large, or that the real one lacks, and can choose the wrong order."], "caution": "Some of these results are doubtful; see the notes after them.", "values": {"sites": {"Hf": {"Vzz_1e21_V_per_m2": 1.54, "asymmetry": 0.0, "isotope": "177Hf", "quadrupole_coupling_size_MHz": 126, "highest_NQR_line_MHz": 27.0}, "W": {"Vzz_1e21_V_per_m2": 7.56, "asymmetry": 0.0}, "Mn": {"Vzz_1e21_V_per_m2": -3.04, "asymmetry": 0.27, "Vzz_axis": "at 63° to its shortest bond (to W)", "isotope": "55Mn", "quadrupole_coupling_size_MHz": 24.3, "highest_NQR_line_MHz": 7.17}}}, "structure": {"cell": {"a": 5.169, "c": 12.072}, "sites": [["Hf", "6c", 0, 0, 0.3749], ["W", "3a", 0, 0, 0], ["Mn", "9d", 0.5, 0, 0.5]], "relaxed_in": "r²SCAN", "starting_structure": "a calculated one from the Alexandria database"}, "ground_state": {"method": "r²SCAN", "program": "dft", "energy_above_hull_meV_per_atom": 70, "magnetic_order": "ferromagnetic"}, "notes_on_the_results": {"notes": ["By Löwdin's projections, Mn's d orbitals hold 5.85 electrons, and dxy + dx²−y² − (dxz + dyz)/2 − dz² is −0.06, with z along the axis of Vzz. These counts move charge from anions to cations, so they compare only between sites with like neighbours, and to about 0.03 electron. A positive imbalance makes Vzz more positive, but uneven p orbitals, which aren't counted, often outweigh it.", "At Hf and W, a coarser mesh of k-points may change the gradient by up to a quarter, or by 0.04 × 10²¹ V/m² where it is small."]}, "run_times": {"this_property": ["r²SCAN single point with electric field gradients, 2 runs (6 atoms, spin-polarised): 34 s (13×13×13 k-mesh) and 65 s (16×16×16 k-mesh) on 16 vCPUs (AMD EPYC).", "r²SCAN single point (6 atoms, 1,024 k-points, spin-polarised): 73 s on 4 vCPUs (AMD EPYC).", "Together these used 31 vCPU-minutes."]}}